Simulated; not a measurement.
{"formula": "SrAuZn2Sn", "space_group": "Imm2", "property": "Mössbauer parameters", "of": {"nucleus": "197Au"}, "method": {"name": "r²SCAN", "program": "dft", "known_error": "Those of linear gold(I) were 11 to 38% too small, and those of square-planar gold(III) up to 1.9 mm/s off, most of all where the measured one is near zero."}, "notes": ["Spin–orbit coupling is left out, which can move the gradients at and beside Au and Sn. In our tests it moved some heavy elements' by next to nothing, and Bi's in Bi₂Se₃ by over half.", "The line was fitted to shifts from −1.47 to +2.45 mm/s, so one outside that range may be further off.", "The remaining notes are on the crystal's structure and ground state.", "r²SCAN puts grey tin, the reference for Sn, about 0.1 eV per atom too far below white tin, the metal (against the real difference in Mehl et al., arXiv:2010.07168). So a metal's formation energy can be about 0.1 eV too high for each Sn atom, as our fit to measured intermetallics also finds, with a wide scatter. That changes its energy above the hull only where elemental Sn is a competing phase."], "structure": {"cell": {"a": 4.356, "b": 4.434, "c": 11.575}, "sites": [["Sr", "2a", 0, 0, 0], ["Au", "2a", 0, 0, 0.3932], ["Zn", "2a", 0, 0, 0.614], ["Zn", "2b", 0, 0.5, 0.7468], ["Sn", "2b", 0, 0.5, 0.2496]], "relaxed_in": "r²SCAN", "starting_structure": "a calculated one from the Alexandria database"}, "values": {"sites": {"Au": {"isomer_shift_mm_per_s": null, "quadrupole_splitting_mm_per_s": 1.66, "Vzz_1e21_V_per_m2": 14.5, "asymmetry": 0.68, "Vzz_axis": "along a"}}}, "ground_state": {"method": "r²SCAN", "program": "dft", "energy_above_hull_meV_per_atom": 59, "magnetic_order": "none"}, "notes_on_the_results": {"notes": ["The parameters are for atoms at rest. Velocities are for the γ ray of 77.3 keV. The splitting has the sign of eQVzz, for the ground level's tabulated quadrupole moment Q of +547 mb (Stone, IAEA, INDC(NDS)-0833, 2021).", "At Au the isomer shift comes out as +4.53 mm/s.", "By Löwdin's projections in the DFT code, Au's d orbitals hold 9.69 electrons, and dxy + dx²−y² − (dxz + dyz)/2 − dz² is −0.02, with z along the axis of Vzz. These counts move charge from anions to cations, so they compare only between sites with like neighbours, and to about 0.03 electron. A positive imbalance makes Vzz more positive, but uneven p orbitals, which aren't counted, often outweigh it.", "The isomer shift is against a source in Pt, from the density at the nucleus by a straight line that is fitted to the measured shifts of 12 sites. It misses those by nearly a fifth of their range, so the shift isn't given as a value."]}, "run_times": {"this_property": ["r²SCAN single point with electric field gradients (5 atoms, 3,840 k-points): 2.4 min on 4 vCPUs (Intel Xeon).", "r²SCAN single point with electric field gradients on a coarser k-mesh as a check (5 atoms, 1,600 k-points): 19 s on 4 vCPUs (AMD EPYC).", "r²SCAN single point (5 atoms, 864 k-points): 66 s on 4 vCPUs (Intel Xeon).", "Together these used 15 vCPU-minutes."]}}